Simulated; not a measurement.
{"formula": "NaTlMnI6", "space_group": "P312", "property": "magnetic ground state among collinear orders", "method": {"name": "r²SCAN+U+rVV10 (U = 1.7 eV on Mn)", "program": "dft", "known_error": "On oxides and halides with a U in our tests, it told rightly whether a magnet has a net moment or is an antiferromagnet in 158 of 184, missed measured ordered moments by 0.3 μB on average, and gave an order to 10 of 11 that really have none. Its competing phases and elements may have used any of our builds. Put on one zero, their energies agreed within 0.13 meV per atom in nine of ten, but about one magnetic run in fifty ended in another state."}, "notes": ["The moments are spins alone, and a site's is that within a sphere whose radius is about 0.4 of its atom's shortest bond.", "The values with spin–orbit coupling rest on a further run, with no atom moved and the spins started along c. All the others leave it out."], "caution": "Some of these results are doubtful; see the notes after them.", "values": {"magnetic_order": "antiferromagnetic", "kind_of_order_is_decided_in_this_method": true, "net_moment_μB_per_formula_unit": 0.0, "site_moments_μB": {"Mn": [4.58, -4.58]}, "with_spin_orbit": {"sizes_of_spin_moments_μB": {"Mn": 4.58}}, "without_it_on_the_same_k_points": {"sizes_of_spin_moments_μB": {"Mn": 4.58}}, "list_of_orders": [{"order": "the ground state's order (spins opposed in all of the Mn–Mn pairs at 6.76 Å and 2/3 at 7.45 Å)", "energy_meV_per_magnetic_atom": -14.5}, {"order": "spins opposed in all of the Mn–Mn pairs at 6.76 Å and none at 7.45 Å", "energy_meV_per_magnetic_atom": -12.0}, {"order": "spins opposed in none of the Mn–Mn pairs at 6.76 Å and 2/3 at 7.45 Å", "energy_meV_per_magnetic_atom": -9.1}, {"order": "parallel spins", "energy_meV_per_magnetic_atom": 0}]}, "structure": {"cell": {"a": 7.446, "c": 6.773}, "sites": [["Na", "1a", 0, 0, 0], ["Tl", "1d", "1/3", "2/3", 0.5], ["Mn", "1e", "2/3", "1/3", 0], ["I", "6l", 0.3509, 0.0176, 0.748]], "relaxed_in": "r²SCAN+U+rVV10 (U = 1.7 eV on Mn)", "starting_structure": "a calculated one from the Alexandria database"}, "ground_state": {"method": "r²SCAN+U+rVV10", "program": "dft", "energy_above_hull_meV_per_atom": 125}, "notes_on_the_results": {"notes": ["By their coarse meshes of k-points, the list's energies can be several meV off.", "Spins are opposed in all of the Mn–Mn pairs at 6.77 Å and in 2/3 at 7.45 Å. The spins form alternating (101) layers, 4.7 Å apart. With its spins parallel, the net moment is 4.99 μB per formula unit, which counts the spin outside the spheres too.", "This is the lowest state found from four collinear starts. The list's distances and energies, per Mn, are from rougher runs with fewer k-points, on the structure relaxed from parallel spins. With the two compared states relaxed and with the full k-points, this state lies 14.6 meV per Mn below parallel spins.", "The electrons with a U may settle in several states, and this is the lowest that a search found in this cell.", "The crystal comes out as a metal with its U, which suits insulators: a U favours moments, and an order of charges or orbitals that would open a gap can be missed.", "Spin–orbit coupling takes the ground state's density of states at the Fermi level from 0.06 to 0.15 per eV per atom."]}}